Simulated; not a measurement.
{"formula": "Ba4In2Te2S5", "space_group": "P4/mbm", "property": "phonon spectrum", "method": {"name": "harmonic phonons by finite displacements in r²SCAN+rVV10", "program": "The DFT code for the forces and phonopy 4.13 for the interpolation, with our own scripts for the force constants and sums", "known_error": "In our tests of r²SCAN on insulators without moments, the highest optical frequency at Γ, without any longitudinal shift, was typically 1.3% from the measured one (91 crystals) and the entropy at 298 K 1.2% (62), with nine in ten within about 6 and 4%, but one soft polar mode was 30% too low."}, "notes": ["The force constants are from frozen waves at 6 distinct wavevectors, on a superlattice that is at least 16 Å across.", "The LO–TO splitting is from Born charges and ε∞ found by perturbation theory with r²SCAN.", "The optical frequencies at Γ are without the shift of the longitudinal modes.", "The sums over the modes are given whether or not the crystal survives to each temperature, and leave out anharmonicity and thermal expansion.", "An instability between the calculated wavevectors could be missed, as could a weak one to a uniform strain.", "The Debye temperature is that of a Debye spectrum with the same mean frequency, and can lie far from the usual one, which rests on the sound waves.", "The dispersion's lines are in the reciprocal axes of the conventional cell, and run from Γ up to the wave that doubles the primitive cell. A point with * is interpolated, which is least sure for the lowest branches, and can make a real mode imaginary. At ζ = 0 the longitudinal modes have their shift for that direction.", "The values leave out spin–orbit coupling.", "The remaining notes are on the crystal's structure and ground state.", "The gap in r²SCAN+rVV10 is typically 20 to 30% too narrow, by our tests.", "With spin–orbit coupling a gap in r²SCAN+rVV10 is usually too narrow, so it needn't be nearer the real one than the gap without."], "structure": {"cell": {"a": 8.37, "c": 11.042}, "sites": [["Ba", "4e", 0, 0, 0.2815], ["Ba", "4g", 0.1576, 0.6576, 0], ["In", "4f", 0, 0.5, 0.3396], ["Te", "4h", 0.185, 0.685, 0.5], ["S", "2a", 0, 0, 0], ["S", "8k", 0.3433, 0.8433, 0.1952]], "relaxed_in": "r²SCAN+rVV10", "starting_structure": "a calculated one from the Materials Project"}, "values": {"has_imaginary_modes": false, "highest_frequency_cm-1": 359, "optical_frequencies_at_gamma_cm-1": [50, 50, 52, 52, 55, 55, 59, 65, 65, 67, 67, 68, 68, 71, 71, 73, 73, 75, 75, 78, 79, 79, 79, 84, 87, 88, 88, 88, 96, 102, 108, 108, 109, 109, 109, 120, 125, 127, 127, 128, 128, 141, 142, 142, 142, 145, 145, 148, 148, 154, 154, 157, 161, 164, 165, 168, 168, 177, 182, 182, 190, 194, 194, 211, 215, 215, 221, 319, 319, 330, 330, 336, 336, 348, 357], "highest_longitudinal_frequency_at_gamma_cm-1": 359, "frequencies_at_zone_boundary_cm-1": {"Z": [25, 25, 36, 36, 54, 54, 54, 56, 56, 58, 59, 64, 67, 67, 69, 70, 70, 71, 74, 74, 75, 75, 76, 79, 80, 80, 84, 84, 84, 84, 86, 92, 104, 109, 109, 110, 110, 117, 118, 119, 126, 126, 130, 130, 140, 140, 141, 142, 144, 150, 150, 153, 153, 153, 154, 160, 167, 170, 172, 174, 181, 182, 182, 190, 194, 194, 215, 215, 221, 239, 319, 319, 330, 330, 342, 342, 357, 359], "X": [38, 38, 38, 38, 54, 54, 55, 55, 62, 62, 66, 66, 66, 66, 68, 68, 69, 69, 70, 70, 75, 75, 77, 77, 80, 80, 84, 84, 90, 90, 93, 93, 96, 96, 107, 107, 108, 108, 123, 123, 130, 130, 139, 139, 140, 140, 143, 143, 144, 144, 150, 150, 155, 155, 158, 158, 162, 162, 167, 167, 177, 177, 189, 189, 208, 208, 215, 215, 217, 217, 319, 319, 336, 336, 337, 337, 350, 350], "R": [42, 42, 45, 45, 47, 47, 52, 52, 61, 61, 63, 63, 67, 67, 68, 68, 74, 74, 74, 74, 75, 75, 79, 79, 81, 81, 82, 82, 84, 84, 88, 88, 103, 103, 104, 104, 108, 108, 118, 118, 139, 139, 139, 139, 139, 139, 143, 143, 144, 144, 149, 149, 150, 150, 155, 155, 165, 165, 173, 173, 174, 174, 184, 184, 207, 207, 214, 214, 221, 221, 320, 320, 334, 334, 344, 344, 346, 346], "A": [47, 47, 52, 52, 54, 54, 55, 55, 58, 58, 59, 59, 63, 63, 64, 64, 72, 72, 74, 74, 74, 74, 75, 75, 79, 79, 79, 79, 90, 90, 100, 100, 102, 102, 108, 108, 113, 113, 114, 114, 129, 129, 134, 134, 136, 136, 144, 144, 146, 146, 149, 149, 150, 150, 157, 157, 166, 166, 175, 175, 175, 175, 181, 181, 201, 201, 217, 217, 221, 221, 320, 320, 333, 333, 343, 343, 346, 346], "M": [48, 48, 50, 50, 50, 50, 52, 52, 57, 57, 58, 58, 66, 66, 68, 68, 68, 68, 72, 72, 76, 76, 80, 80, 80, 80, 83, 83, 89, 89, 100, 100, 101, 101, 101, 101, 113, 113, 115, 115, 132, 132, 134, 134, 137, 137, 142, 142, 146, 146, 150, 150, 153, 153, 161, 161, 162, 162, 167, 167, 176, 176, 191, 191, 201, 201, 214, 214, 224, 224, 319, 319, 333, 333, 336, 336, 353, 353]}, "dispersion_cm-1": {"(ζ, 0, 0)": {"ζ = 0": [0, 0, 0, 50, 50, 52, 52, 55, 55, 59, 65, 65, 67, 67, 68, 69, 71, 71, 73, 73, 75, 77, 78, 79, 79, 79, 84, 87, 88, 88, 88, 95, 102, 108, 108, 109, 109, 110, 120, 125, 127, 127, 128, 138, 141, 142, 142, 142, 145, 145, 148, 154, 154, 157, 161, 164, 165, 167, 167, 168, 177, 182, 185, 190, 194, 211, 215, 215, 219, 221, 319, 319, 330, 336, 336, 343, 348, 357], "ζ = 1/4*": [20, 21, 33, 48, 51, 54, 54, 55, 57, 62, 62, 66, 66, 67, 68, 68, 70, 70, 72, 72, 74, 76, 78, 78, 79, 81, 86, 86, 86, 89, 89, 95, 100, 103, 104, 108, 108, 116, 117, 125, 128, 128, 133, 139, 140, 141, 142, 143, 146, 146, 148, 151, 154, 158, 161, 162, 162, 164, 167, 168, 176, 181, 185, 191, 200, 212, 213, 215, 218, 219, 319, 319, 332, 336, 336, 341, 348, 354], "ζ = 1/2": [38, 38, 38, 38, 54, 54, 55, 55, 62, 62, 66, 66, 66, 66, 68, 68, 69, 69, 70, 70, 75, 75, 77, 77, 80, 80, 84, 84, 90, 90, 93, 93, 96, 96, 107, 107, 108, 108, 123, 123, 130, 130, 139, 139, 140, 140, 143, 143, 144, 144, 150, 150, 155, 155, 158, 158, 162, 162, 167, 167, 177, 177, 189, 189, 208, 208, 215, 215, 217, 217, 319, 319, 336, 336, 337, 337, 350, 350]}, "(ζ, ζ, 0)": {"ζ = 0": [0, 0, 0, 50, 50, 52, 52, 55, 55, 59, 65, 65, 67, 67, 68, 69, 71, 71, 73, 73, 75, 77, 78, 79, 79, 79, 84, 87, 88, 88, 88, 95, 102, 108, 108, 109, 109, 110, 120, 125, 127, 127, 128, 138, 141, 142, 142, 142, 145, 145, 148, 154, 154, 157, 161, 164, 165, 167, 167, 168, 177, 182, 185, 190, 194, 211, 215, 215, 219, 221, 319, 319, 330, 336, 336, 343, 348, 357], "ζ = 1/4*": [26, 28, 45, 49, 53, 53, 54, 55, 56, 62, 63, 64, 66, 66, 67, 69, 69, 69, 69, 73, 73, 77, 78, 78, 79, 81, 84, 86, 88, 89, 91, 97, 101, 103, 104, 104, 109, 114, 116, 124, 129, 131, 132, 139, 140, 141, 142, 144, 144, 145, 148, 149, 154, 157, 158, 161, 164, 164, 166, 168, 175, 180, 187, 192, 198, 209, 213, 218, 219, 222, 319, 319, 332, 336, 336, 339, 350, 353], "ζ = 1/2": [48, 48, 50, 50, 50, 50, 52, 52, 57, 57, 58, 58, 66, 66, 68, 68, 68, 68, 72, 72, 76, 76, 80, 80, 80, 80, 83, 83, 89, 89, 100, 100, 101, 101, 101, 101, 113, 113, 115, 115, 132, 132, 134, 134, 137, 137, 142, 142, 146, 146, 150, 150, 153, 153, 161, 161, 162, 162, 167, 167, 176, 176, 191, 191, 201, 201, 214, 214, 224, 224, 319, 319, 333, 333, 336, 336, 353, 353]}, "(0, 0, ζ)": {"ζ = 0": [0, 0, 0, 50, 50, 52, 52, 55, 55, 59, 65, 65, 67, 67, 68, 68, 71, 73, 73, 74, 75, 75, 78, 79, 79, 79, 84, 87, 88, 88, 88, 95, 106, 108, 108, 109, 109, 109, 120, 125, 127, 127, 128, 128, 141, 142, 142, 142, 145, 145, 148, 148, 154, 154, 160, 164, 165, 167, 168, 177, 178, 182, 182, 190, 194, 194, 215, 215, 221, 239, 319, 319, 330, 330, 336, 348, 357, 359], "ζ = 1/4*": [15, 15, 29, 44, 44, 54, 54, 56, 56, 59, 65, 66, 66, 68, 70, 70, 71, 72, 72, 73, 75, 75, 77, 79, 79, 79, 84, 84, 86, 86, 90, 90, 104, 108, 108, 109, 109, 114, 119, 121, 126, 126, 129, 129, 141, 141, 142, 142, 144, 149, 149, 149, 154, 154, 156, 162, 166, 169, 170, 175, 179, 182, 182, 190, 194, 194, 215, 215, 221, 239, 319, 319, 330, 330, 338, 346, 357, 359], "ζ = 1/2": [25, 25, 36, 36, 54, 54, 54, 56, 56, 58, 59, 64, 67, 67, 69, 70, 70, 71, 74, 74, 75, 75, 76, 79, 80, 80, 84, 84, 84, 84, 86, 92, 104, 109, 109, 110, 110, 117, 118, 119, 126, 126, 130, 130, 140, 140, 141, 142, 144, 150, 150, 153, 153, 153, 154, 160, 167, 170, 172, 174, 181, 182, 182, 190, 194, 194, 215, 215, 221, 239, 319, 319, 330, 330, 342, 342, 357, 359]}}, "density_of_states": {"bin_width_cm-1": 20, "percent_of_modes": [0, 2, 10, 20, 10, 9, 7, 14, 8, 3, 5, 2, 0, 0, 0, 3, 4, 4]}, "mean_frequency_cm-1": 137, "mean_frequency_by_element_cm-1": {"Ba": 85, "In": 127, "Te": 96, "S": 200}, "debye_temperature_of_the_mean_frequency_K": 263, "widest_gap_cm-1": 80, "branch_groups": [{"branches": 70, "range_cm-1": [0, 239], "kinetic_energy_percent": {"Ba": 34, "S": 33, "Te": 17, "In": 16}}, {"branches": 2, "range_cm-1": [319, 320], "kinetic_energy_percent": {"S": 85, "In": 14}}, {"branches": 6, "range_cm-1": [330, 359], "kinetic_energy_percent": {"S": 89, "In": 11}}], "zero_point_energy_meV_per_atom": 25.5, "vibrational_free_energy_meV_per_atom": {"50 K": 24, "100 K": 18, "200 K": -7, "298 K": -43, "600 K": -198, "1000 K": -463}, "vibrational_entropy_J_per_K_mol_atoms": {"50 K": 6.4, "100 K": 16.5, "200 K": 30.8, "298 K": 40.0, "600 K": 57.0, "1000 K": 69.7}, "isochoric_heat_capacity_J_per_K_mol_atoms": {"50 K": 10.7, "100 K": 18.1, "200 K": 22.6, "298 K": 23.8, "600 K": 24.6, "1000 K": 24.8}, "isochoric_specific_heat_at_298_K_J_per_g_K": 0.259, "mean_on_site_force_constant_N_per_m": {"Ba": 66, "In": 148, "Te": 85, "S": 89}, "rms_displacement_along_one_axis_at_298_K_Å": {"Ba": 0.107, "In": 0.105, "Te": 0.112, "S": 0.111}, "rms_displacement_along_one_axis_at_0_K_Å": {"Ba": 0.041, "In": 0.04, "Te": 0.042, "S": 0.057}, "rms_displacement_by_axis_at_298_K_Å": {"Ba": {"c": 0.106, "perpendicular to c": 0.107}, "In": {"c": 0.089, "perpendicular to c": 0.112}, "Te": {"c": 0.11, "perpendicular to c": 0.112}, "S": {"c": 0.108, "perpendicular to c": 0.113}}}, "ground_state": {"method": "r²SCAN+rVV10", "program": "dft", "energy_above_hull_meV_per_atom": 0, "magnetic_order": "none"}, "notes_on_the_results": {"notes": ["The zone's boundary is listed only where a wave doubles the cell. The softest mode there has 64% of its kinetic energy on Ba, 16% on S and 16% on In, and moves the atoms mostly perpendicular to c."]}, "run_times": {"this_property": ["r²SCAN+rVV10 single point (26 atoms, 32 k-points): 57 s on 4 vCPUs (AMD EPYC).", "r²SCAN+rVV10 single point, 56 runs: from 22 s (26 atoms, 32 k-points) to 99 s (52 atoms, 16 k-points) on 16 vCPUs, summing to 40 min.", "r²SCAN DFPT permittivity and Born charges with their ground state (26 atoms, 36 k-points, further k-points of its own for the field's response): 39 s on 16 vCPUs (AMD EPYC).", "phonopy, phonon spectrum and thermal properties from given force constants (26 atoms): 6 s on 4 vCPUs (Intel Xeon).", "phonopy, phonon density of states from given force constants (26 atoms): 2 s on 4 vCPUs (Intel Xeon).", "phonopy, phonon dispersion from given force constants (26 atoms): 2 s on 4 vCPUs (Intel Xeon).", "Together these used 11 vCPU-hours."]}}